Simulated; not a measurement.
{"formula": "NaYbP2S6", "space_group": "P-1", "property": "relaxed structure and ground state", "method": {"name": "BEEF-vdW", "program": "VASP 6.6.1", "in_general": "The crystal is relaxed with density functional theory in VASP, a plane-wave PAW code, using BEEF-vdW, a nonlocal van der Waals functional that was trained on molecules, solids and surfaces, with spin. DFT starts from a learned potential's guess (PET-MAD or PET-OMat) where that lies near the starting structure, and from the starting structure too where the guess goes far. A few collinear magnetic orders are tried wherever a moment survives, and the relaxation keeps the starting symmetry unless such an order lowers it. All this is at 0 K, for perfectly ordered crystals, without zero-point energy, spin–orbit coupling or a Hubbard U. VASP gives the energies, forces and stresses, and our own optimiser moves the atoms and the cell, with the stress corrected for the finite cutoff.", "caveats": ["The ground state's runs didn't search the filling of the open d or f shell, so a state of lower energy, perhaps with a gap, may have been missed."]}, "notes": ["Yb's 4f electrons are in the valence. Functionals often place such levels poorly, and we haven't tested BEEF-vdW on them."], "caution": "Some of these results are doubtful; see the notes after them.", "values": {"volume_Å3_per_atom": 23.71, "density_g_per_cm3": 3.15, "formation_energy_eV_per_atom": -0.82, "band_gap_eV": 0.0, "magnetic_order": "ferromagnetic", "net_spin_moment_μB_per_formula_unit": 0.97, "largest_atomic_spin_moment_μB": 0.47}, "structure": {"cell": {"a": 7.009, "b": 7.247, "c": 9.367, "alpha": 86.62, "beta": 87.14, "gamma": 88.37}, "sites": [["Na", "2i", 0.0315, 0.1043, 0.2119], ["Yb", "2i", 0.4805, 0.615, 0.2439], ["P", "2i", 0.1505, 0.5372, 0.5281], ["P", "2i", 0.4348, 0.8925, 0.9363], ["S", "2i", 0.1441, 0.5362, 0.7445], ["S", "2i", 0.206, 0.7971, 0.0589], ["S", "2i", 0.2012, 0.7867, 0.4275], ["S", "2i", 0.3281, 0.3371, 0.4501], ["S", "2i", 0.3568, 0.3109, 0.0667], ["S", "2i", 0.3686, 0.0201, 0.7471]], "relaxed_in": "BEEF-vdW", "starting_structure": "a measured one from the Crystallography Open Database", "before_relaxation": {"space_group": "P-1", "cell": {"a": 6.824, "b": 7.037, "c": 9.107, "alpha": 87.17, "beta": 87.62, "gamma": 88.3}, "sites": [["Na", "2i", 0.0317, 0.1023, 0.2323], ["Yb", "2i", 0.4727, 0.6186, 0.2441], ["P", "2i", 0.15, 0.536, 0.5269], ["P", "2i", 0.4341, 0.8913, 0.9355], ["S", "2i", 0.153, 0.5268, 0.7489], ["S", "2i", 0.2023, 0.7959, 0.059], ["S", "2i", 0.2029, 0.7916, 0.4293], ["S", "2i", 0.3329, 0.3335, 0.4425], ["S", "2i", 0.3536, 0.3193, 0.0595], ["S", "2i", 0.3762, 0.0191, 0.7402]]}}, "measured": ["Measured at an unlisted temperature: a = 6.824 Å, b = 7.037 Å, c = 9.107 Å, α = 87.17°, β = 87.62° and γ = 88.30° (Goh et al., Journal of Solid State Chemistry 160, 195, 2001; COD 1526108). The relaxed volume is 8.7% larger. In the measured cell, the relaxed fractional coordinates put every atom within 0.19 Å of its measured place."], "notes_on_the_results": {"notes": ["Relaxed NaYbP₂S₆: space group P-1, 20 atoms in the primitive cell, 23.71 Å³ per atom, 3.15 g/cm³", "Neighbours: Na has 6 S at 2.89 to 3.21 Å [1 more S at 3.64 Å]. Yb has 8 S at 2.83 to 3.27 Å. P1 and P2 have 3 S at 2.02 to 2.05 Å and 1 P at 2.26 to 2.29 Å. S1, S3 and S6 have 1 P at 2.02 to 2.03 Å, 1 Yb at 2.83 to 2.88 Å and 1 Na at 2.89 to 3.21 Å. S2 has 1 P at 2.04 Å, 1 Yb at 2.89 Å and 2 Na at 2.92 and 3.14 Å. S4 has 1 P at 2.03 Å and 2 Yb at 2.90 and 3.27 Å. S5 has 1 P at 2.05 Å, 1 Na at 2.99 Å and 2 Yb at 3.01 and 3.09 Å. The shortest Yb–P distance is 3.44 Å.", "DFT ends in this structure both from the starting structure and from a learned potential's guess.", "Formation energy: −0.820 eV per atom, from bcc Na (space group Im-3m), fcc Yb (space group Fm-3m), black P (space group Cmce; measured enthalpies usually start from red P or else from white P, which lies higher) and orthorhombic S₈ (space group Fddd).", "Magnetism: undecided, since the lowest states are too close to rank with confidence. One has opposed spins and no net moment, and the results here are for another, which is ferromagnetic, with a net moment of 0.97 μB per formula unit (μ₀M = 0.048 T). The moments within atomic spheres, whose radii are about 0.4 of each atom's shortest bond and so grow with it, are Yb 0.47, S1 0.04, S2 0.03, S3 0.09, S4 0.04 μB.", "This is the lowest state found from 17 collinear starts (one more did not converge). On the structure relaxed from parallel spins, rougher runs with fewer k-points give the states these energies in meV per Yb, by the share of Yb–Yb pairs that are opposed: parallel, 0; all at 4.95 Å, none at 5.00 Å and none at 7.01 Å, +3.7; none at 4.95 Å, none at 5.00 Å and 2/3 at 7.01 Å, +5.4; none at 4.95 Å, none at 5.00 Å and 1/3 at 7.01 Å, +6.0. The list leaves out further states, from +6.0 up.", "Band gap (BEEF-vdW): none, so it is a metal. The density of states at the Fermi level, averaged over about 0.1 eV, is 0.90 per eV per atom. Its spin polarisation is 80%, in favour of the minority spin. It is on the verge of being a half-metal, and isn't counted as one: the majority spin has a gap of 3.00 eV, with the Fermi level within 0.05 eV of its lower edge."]}, "run_times": {"this_calculation": ["VASP, BEEF-vdW single point, 24 runs: from 2.0 min (20 atoms, 12 k-points, spin-polarised, light settings) to 2.2 h (40 atoms, 30 k-points, spin-polarised, light settings) on 32 vCPUs, summing to 20 h.", "The learned potential PET-OMat, finite-difference Hessian to precondition DFT's relaxation, 5 runs: from 12 s (40 atoms) to 15 s (20 atoms) on 4 vCPUs, summing to 67 s.", "VASP, BEEF-vdW relaxation, 5 runs (spin-polarised): from 73 min (20 atoms, 24 k-points, 6 steps) to 8.2 h (40 atoms, 60 k-points, 11 steps) on 32 vCPUs, summing to 22 h.", "VASP, BEEF-vdW single point, unfinished (80 atoms, 15 k-points, spin-polarised, light settings): 10 h on 32 vCPUs (AMD EPYC).", "VASP, BEEF-vdW single point with band energies (20 atoms, 120 k-points, bands at 229 k-points, spin-polarised): 28 min on 32 vCPUs (Intel Xeon).", "Together these used 1679 vCPU-hours."]}}